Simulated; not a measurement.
{"formula": "Li7(NH)3(NH2)", "space_group": "Pna2_1", "property": "effective masses", "method": {"name": "r²SCAN without spin–orbit coupling or phonons, as the bare bands' conductivity masses, averaged over each edge's carriers at 300 K", "program": "The DFT code and BoltzTraP2 26.3.1", "known_error": "We have no test on bands as narrow as its holes', whose masses depend strongly on the functional, and whose real carriers often hop as small polarons, while in our tests the electrons' masses of 12 semiconductors were 8% off HSE06's."}, "notes": ["A carrier's mass is the harmonic mean over directions.", "The distance to the next band is the least at one k-point, among the states within 0.1 eV of the edge.", "The remaining notes are on the crystal's structure and ground state.", "The gap in r²SCAN is typically 20 to 30% too narrow, by our tests."], "structure": {"cell": {"a": 7.003, "b": 10.315, "c": 7.087}, "sites": [["Li", "4a", -0.0058, 0.1186, 0], ["Li", "4a", -0.0034, 0.8948, 0.0691], ["Li", "4a", 0.0162, 0.6282, 0.5228], ["Li", "4a", 0.1931, 0.9098, 0.7795], ["Li", "4a", 0.2239, 0.0909, 0.2843], ["Li", "4a", 0.2393, 0.3625, 0.7968], ["Li", "4a", 0.247, 0.6362, 0.2909], ["N", "4a", -0.0054, 0.7667, 0.7632], ["N", "4a", 0.0036, 0.7575, 0.29], ["N", "4a", 0.2418, 0.9894, 0.5293], ["N", "4a", 0.232, 0.0102, 0.0256], ["H", "4a", -0.0028, 0.2935, 0.6653], ["H", "4a", 0.0009, 0.707, 0.8777], ["H", "4a", 0.1308, 0.2608, 0.2003], ["H", "4a", 0.1367, 0.5435, 0.0481], ["H", "4a", 0.1551, 0.4465, 0.5287]], "relaxed_in": "r²SCAN", "starting_structure": "a calculated one from the Materials Project"}, "values": {"electron_mass_mₑ": 0.56, "electron_masses_by_direction_mₑ": {"along b": 0.54, "along a": 0.55, "along c": 0.58}, "electron_density_of_states_mass_mₑ": 0.54, "effective_density_of_conduction_states_at_300_K_per_cm3": 1e+19, "conduction_bottom_at": "Γ", "distance_to_the_next_conduction_band_eV": 0.85, "hole_mass_mₑ": 3.1, "hole_masses_by_direction_mₑ": {"along a": 1.5, "along b": 5.3, "along c": 8.6}, "hole_density_of_states_mass_mₑ": 3.7, "effective_density_of_valence_states_at_300_K_per_cm3": 1.8e+20, "valence_top_at": "Γ", "distance_to_the_next_valence_band_eV": 0.0}, "ground_state": {"method": "r²SCAN", "program": "dft", "energy_above_hull_meV_per_atom": 6, "magnetic_order": "none"}, "run_times": {"this_property": ["r²SCAN single point with band energies, 5 runs (64 atoms, 24 k-points): from 23 s (bands at 27 k-points) to 1.8 min (bands at 320 k-points) on 16 vCPUs, summing to 4.5 min.", "BoltzTraP2, band interpolation and Boltzmann transport (64 atoms, 11 bands, 320 irreducible k-points): 4 s on 4 vCPUs (AMD EPYC).", "Together these used 72 vCPU-minutes."]}}